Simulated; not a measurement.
{"material": "amorphous Ge₁₄Te₇₃Se₁₃", "nominal_atomic_percent": {"Ge": 14.0, "Se": 13.0, "Te": 73.0}, "how_its_cells_were_made": "A learned potential (a NEP) cooled 6 melts of about 100 atoms (starting temperature 1200 K) at 0.7 K/ps, under 0.3 GPa, and another, PET-MAD, annealed them. VASP, in r²SCAN+rVV10 without spin, then relaxed each glass's atoms and volume at 0 K. The melts were cooled under a load, which was chosen to bring six trial glasses near their measured densities. So fast a quench leaves more disorder than a real glass has, and the composition may really crystallise or unmix.", "cell": "Number 6 of 6. One cell's values scatter about the glass's.", "atoms_in_the_cell": {"Ge": 14, "Se": 13, "Te": 73}, "structure": {"method": "A learned potential's quench, last relaxed in r²SCAN+rVV10 by our DFT code.", "cubic_cell_side_angstrom": 15.258, "positions_angstrom": {"Ge": [[11.9, 11.18, 11.77], [11.56, 14.71, 11.8], [9.26, 6.26, 9.6], [9.5, 3.48, 10.84], [13.92, 12.64, 3.88], [0.83, 6.79, 15.1], [8.74, 9.86, 10.48], [0.66, 15.01, 6.21], [11.96, 7.64, 2.3], [13.0, 3.73, 1.92], [7.69, 0.5, 11.4], [4.18, 12.13, 12.31], [10.4, 10.91, 2.33], [10.9, 14.37, 2.92]], "Se": [[7.65, 4.98, 10.79], [3.96, 14.2, 11.13], [11.02, 4.66, 9.43], [9.98, 1.12, 2.22], [12.72, 13.04, 13.01], [9.56, 11.21, 12.27], [8.73, 10.95, 8.41], [9.06, 1.46, 9.67], [13.24, 14.78, 3.1], [10.29, 8.07, 10.71], [13.08, 9.26, 12.45], [10.45, 9.1, 0.83], [10.58, 12.89, 1.08]], "Te": [[9.89, 13.33, 5.16], [12.22, 5.35, 5.5], [6.03, 13.13, 1.95], [0.03, 10.53, 13.24], [13.66, 7.18, 9.28], [6.27, 4.71, 0.15], [0.61, 9.34, 2.78], [7.05, 1.07, 3.72], [12.52, 11.7, 9.31], [0.02, 7.96, 6.09], [1.93, 0.19, 3.97], [1.66, 9.31, 7.84], [14.43, 1.91, 6.69], [7.82, 8.37, 2.44], [3.73, 2.43, 11.17], [9.42, 15.15, 13.26], [0.71, 12.04, 2.37], [6.3, 2.13, 12.77], [4.91, 1.9, 1.8], [10.0, 6.87, 4.25], [6.51, 10.72, 15.25], [1.73, 3.54, 1.31], [0.8, 11.37, 10.67], [4.89, 2.04, 5.28], [14.71, 4.52, 14.84], [5.11, 2.55, 8.78], [14.54, 12.81, 6.36], [2.33, 14.61, 8.14], [8.15, 6.46, 14.39], [0.25, 0.16, 9.88], [9.88, 8.66, 6.42], [1.75, 1.28, 13.77], [6.23, 8.27, 13.6], [5.48, 12.46, 6.78], [14.32, 8.65, 0.56], [11.04, 2.98, 4.12], [8.2, 10.91, 3.73], [4.39, 5.24, 7.98], [1.09, 3.03, 9.94], [13.26, 1.44, 11.91], [3.32, 12.1, 5.15], [5.57, 7.32, 3.74], [8.61, 0.33, 6.12], [1.31, 14.13, 12.33], [6.54, 4.84, 2.95], [3.67, 5.58, 12.42], [10.3, 3.29, 13.34], [3.39, 10.21, 10.7], [2.61, 12.14, 14.34], [6.66, 12.3, 12.96], [12.75, 1.55, 14.68], [4.12, 14.74, 0.61], [0.11, 5.56, 7.58], [14.23, 5.73, 11.52], [6.63, 3.98, 6.2], [11.66, 1.29, 6.3], [6.33, 8.81, 10.78], [12.21, 10.71, 4.22], [15.18, 0.46, 0.42], [14.24, 5.59, 3.59], [0.57, 2.79, 4.02], [6.48, 13.87, 10.1], [3.91, 8.31, 6.56], [11.03, 14.03, 9.32], [2.23, 5.83, 9.95], [6.24, 9.81, 7.54], [10.9, 5.31, 1.3], [12.09, 5.61, 13.32], [2.15, 7.86, 13.12], [2.45, 4.24, 5.8], [7.98, 6.99, 7.47], [4.41, 11.07, 2.81], [2.37, 6.2, 1.9]]}}, "density": {"method": "The volume that VASP's r²SCAN+rVV10 gave after the learned potential's quench.", "known_error": "It was about 4% under the measured density in 32 chalcogenide glasses and films.", "g_per_cm3": 5.31}, "thermal_conductivity": {"method": "Calculated by the harmonic theory of Allen and Feldman, in r²SCAN+rVV10 without spin, by our plane-wave PAW DFT code. That relaxed the cell's atoms again at its volume, to 0.003 eV/Å, and found its force constants by perturbation theory, at 300 eV and Γ. They were interpolated to 4×4×4 wavevectors. The long-ranged forces of the Born charges are left out in this cell, where the filled and empty levels at that k-point, which may be a defect's, lie within 0.5 eV, and the levels there are smeared by 0.05 eV. A mode's diffusivity sums its couplings to the others by the heat flux, and we gave that sum's delta function a Gaussian's standard deviation of 0.28 meV, which is four spacings of the lower half of the modes. The modes have Bose–Einstein statistics, and the structure is frozen at every temperature. Anharmonicity, the long free paths of sound waves, any electrons' heat and a film's interfaces are left out.", "known_error": "It usually reads low, and it failed its check on changes. For about 35 chalcogenide glasses and films at room temperature, it gave a median of about 0.75 of the measured value, and 0.6 to 1.15 for eight in ten. Most bulk selenides read about 0.7, as did Ge₂Sb₂Te₅, the best-measured film, while one laboratory's films and two Te-rich glasses mostly read high. It followed the changes among bulk Ge–Ga–Se glasses, but among like tellurides it did worse than assuming none. Other temperatures are unchecked, and many such glasses soften or crystallise below 600 K.", "at_300_k_w_per_m_k": 0.127, "along_x_y_and_z_at_300_k_w_per_m_k": [0.126, 0.139, 0.117], "by_temperature_w_per_m_k": {"100 K": 0.12, "150 K": 0.125, "200 K": 0.126, "250 K": 0.127, "300 K": 0.127, "400 K": 0.128, "500 K": 0.128, "600 K": 0.128}}, "run_times": ["r²SCAN+rVV10 relaxation, perturbation theory and Allen–Feldman sums in our DFT code (100 atoms): 3,310 s on 16 vCPUs (AMD EPYC)."]}